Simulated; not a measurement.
{"formula": "BaAgScTe2Se", "space_group": "Cmcm", "property": "point defect", "of": {"defect": "Se vacancy"}, "method": {"name": "r²SCAN+rVV10 supercell at one k-point, searched from several starting structures in PBEsol, corrected for its size, and set against HSE06's band edges", "program": "VASP 6.6.1, with our DFT code for the band edges and the permittivity, and pydefect 0.10.1 for the correction", "known_error": "Seven anion vacancies' levels were 0.6 eV from measured ones on average; formation energies were 0.5 eV off for Schottky and Frenkel pairs, nearly all in halides, and a like calculation of neutral oxygen vacancies was 0.8 eV off."}, "notes": ["The remaining notes are on the crystal's structure and ground state.", "r²SCAN+rVV10 puts Cu's and Ag's filled d levels too high, so such a compound's gap is typically 0.6 to 1.1 eV too narrow, and can close.", "With spin–orbit coupling a gap in r²SCAN+rVV10 is usually too narrow, so it needn't be nearer the real one than the gap without."], "caution": "Some of these results are doubtful; see the notes after them.", "structure": {"cell": {"a": 4.347, "b": 14.564, "c": 10.768}, "sites": [["Ag", "4c", 0, 0.472, 0.25], ["Ba", "4c", 0, 0.7425, 0.25], ["Sc", "4a", 0, 0, 0], ["Te", "8f", 0, 0.3635, 0.0432], ["Se", "4c", 0, 0.0722, 0.25]], "relaxed_in": "r²SCAN+rVV10", "starting_structure": "a calculated one from the Open Quantum Materials Database"}, "values": {"host_band_gap_eV": 1.24, "stable_charges": [2, 1, 0], "further_charges_may_be_stable": true, "transition_levels": [{"charges": "+2/+1", "above_valence_band_eV": 0.25, "below_conduction_band_eV": 0.99}, {"charges": "+1/0", "above_valence_band_eV": 0.26, "below_conduction_band_eV": 0.98}], "formation_energy_with_fermi_level_at_valence_band_top_eV": {"+2": 0.64, "+1": 0.88, "0": 1.14}, "formation_energy_with_fermi_level_in_mid_gap_eV": 1.14, "growth_for_these_energies": {"favours_the_defect": "most", "chemical_potentials_from_elements_at_0_K_eV": {"Se": -1.14}, "in_equilibrium_with": ["the phases into which the crystal would decompose, in its place", "elemental Ag", "solid BaAg₂Te₂ from the Materials Project", "solid BaSc₂Se₄ (structure by analogy)", "solid BaAgScTe₃ from OQMD", "solid BaTe from the Materials Project"]}, "opposite_growth": {"chemical_potentials_from_elements_at_0_K_eV": {"Se": -0.85}, "in_equilibrium_with": ["the phases into which the crystal would decompose, in its place", "solid BaSc₂Se₄ (structure by analogy)", "solid BaAgScTe₃ from OQMD", "solid Sc₂Se₃ from the Materials Project", "solid Ba₃Ag₂Te₆ from our own calculations"], "adds_to_formation_energy_eV": 0.3}, "unpaired_electrons": {"+2": 0, "+1": 1, "0": 0}, "capture_of_a_carrier": {"charge_before": 1, "captures": "electron", "zero_phonon_line_eV": 0.98, "relaxation_energy_eV": 0.37, "mean_phonon_energy_meV": 17, "huang_rhys_factor": 21.5, "classical_barrier_to_nonradiative_capture_eV": 0.25, "emission_peak_if_radiative_eV": 0.61, "emission_width_at_300_K_eV": 0.33}}, "ground_state": {"method": "r²SCAN+rVV10", "program": "our DFT code", "energy_above_hull_meV_per_atom": 46, "magnetic_order": "none"}, "notes_on_the_results": {"notes": ["By its imaginary polar vibration the perfect crystal would distort at 0 K, and these numbers are for the undistorted form.", "Charges from +2 to 0 were calculated, in a supercell of 48 atoms whose images lie 9.8 Å apart. There, at one mean-value k-point, away from Γ, VASP relaxed six defect structures with PBEsol, and then, with r²SCAN+rVV10, the best at each charge that the defect held. A relaxation stops, often at its first step in the second functional, once it is predicted to gain under 4 meV more in the first or 8 meV in the second, and that gain is counted. One that runs out of steps may have up to 50 meV left. The size correction (after Kumagai and Oba) uses a static permittivity taken as 15 to over 200 by axis. In our DFT code's perturbation theory with r²SCAN a polar vibration is imaginary, at 23i cm⁻¹, so the crystal has no static permittivity of its own, and that vibration is taken as real and very soft.", "Aligned by the mean electrostatic potential, HSE06's valence-band top lies 0.25 eV below r²SCAN+rVV10's, and its conduction-band bottom 0.21 eV above r²SCAN+rVV10's, whose gap is 0.78 eV with the supercell's settings. These values leave out spin–orbit coupling, which narrows the ground state's gap by 0.15 eV. Unless it is said below, a deep level stays put while those edges move, so its depth changes by that edge's shift.", "At a charge of +2, its 2 nearest Ag (at first 2.62 Å away) move about 0.2 Å outwards, and its 2 nearest Sc (at first 2.89 Å away) move about 0.45 Å outwards. At a charge of +1, with one unpaired electron and 60% of the atoms' spin on two Ag, two Sc and two Te, its 2 nearest Ag (at first 2.62 Å away) move about 0.7 Å inwards, and its 2 nearest Sc (at first 2.89 Å away) move about 0.35 Å outwards. At a charge of 0, its 2 nearest Ag (at first 2.62 Å away) move about 0.85 Å inwards, and its 2 nearest Sc (at first 2.89 Å away) move about 0.2 Å outwards.", "These energies put the crystal 46 meV per atom above its competing phases of other formulas, so it is taken as level with them, which narrows the chemical potentials' range or fixes them.", "At a charge of +1 the defect can capture an electron from the conduction-band bottom, which frees 0.98 eV. The atoms then move, by 3.4 amu^½ Å in mass-weighted distance, and give 0.37 eV to phonons, so the emission peaks at 0.61 eV. Of that relaxation, 0.15 eV is the correction for the cell's size, mostly for the ions' polarisation beyond it. The motion and its forces are only those within the cell. By the forces that set off that motion, the phonons' mean energy is 17 meV, and so the Huang–Rhys factor is 22. That makes the band 0.19 eV wide at half its height in the cold, and 0.33 eV at 300 K. The two states' parabolas cross 0.25 eV up, which is the classical barrier to capture without light. Any error in HSE06's gap passes into these energies. Stiff modes rule the phonons' mean energy, so the Huang–Rhys factor is a lower bound. In our tests in GaN, this method's emission peaks were 0.15 to 0.9 eV too low.", "No run was made at a negative charge, since the search stops where PBEsol shows no level of the defect's own for more electrons, so such a state isn't ruled out. That near the valence-band top, and at so high a charge, (+2/+1) may not lie in the gap at all, given the error of the correction for the cell's size.", "The level (+2/+1) lies inside r²SCAN's own valence band, and would leave the gap if it moved with that edge to HSE06's. The charge +1 is stable by only 0.01 eV, which is within this method's error, so it may not be stable at all."]}, "run_times": {"this_property": ["Our DFT code, r²SCAN single point, 2 runs (12 atoms): 11 s (48 k-points) and 18 s (120 k-points) on 4 vCPUs (AMD EPYC).", "Our DFT code, r²SCAN single point with band energies (12 atoms, 80 k-points, bands at 101 k-points): 14 s on 16 vCPUs (AMD EPYC).", "Our DFT code, r²SCAN single point with band energies, 2 runs (12 atoms): 19 s (80 k-points, bands at 18 k-points) and 27 s (81 k-points, bands at 4 k-points) on 4 vCPUs.", "Our DFT code, HSE06 single point with band energies (12 atoms, 48 k-points, bands at 1 k-point): 3.4 min on 16 vCPUs (Intel Xeon).", "Our DFT code, HSE06 single point (12 atoms, 48 k-points): 2.3 min on 16 vCPUs (Intel Xeon).", "Our DFT code, r²SCAN DFPT Γ-point phonons, permittivity and Born charges with their ground state (12 atoms, 80 k-points, 675-point k-mesh for the density and further k-points of its own for the field's response): 9.8 min on 16 vCPUs (Intel Xeon).", "Our DFT code, r²SCAN DFPT Γ-point phonons with their ground state (12 atoms, 288 k-points): 4.5 min on 16 vCPUs (Intel Xeon).", "pydefect, finite-size charge corrections, 7 runs: 3 to 4 s each on 4 vCPUs (AMD EPYC), summing to 23 s.", "Its runs, timed or not, include those on the perfect crystal, and any on an element, but not those behind its hull of competing phases."]}}